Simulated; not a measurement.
{"series": "Guests as interstitials at the metastable form of the coincidence interface of C54 TiSi2(001) with N-terminated TiN(111)", "what_changes": "the guest", "about": "These values are gathered from the members' own records, and the series may have further members that aren't given here. A pair of members is compared in the methods that have both. The methods disagree on it if two put it in opposite orders, each by more than any stated margin, and it's otherwise too close to tell if one is within that margin. Signs are counted likewise. A percentage is null where the mean size is within the margin. Agreement between methods doesn't show that they're right.", "quantities": [{"quantity": "segregation energy, in eV: the guest's lowest form at the interface less its lowest in the bulk, so negative where it's bound", "methods_and_checks": ["r²SCAN relaxations, from a learned potential's search, with the other methods as single points on those structures, scaled to their own lattices. They're at 0 K, with one guest in a small periodic cell. A guest is kept to its named sort of site, in the bulk too, though it may prefer another. In our tests on 6 cases at interfaces, twice the area moved the lowest segregation energy by 0.04 eV on average (8% of the mean size, and at most 0.11 eV), and the change in the work of separation by 0.07 eV on average (8% of the mean size, and at most 0.18 eV). Harder searches on other potentials found a form over 0.05 eV lower, in the bulk or at the interface, in none of 20 random cases, and on the faces in 4 of 20. None of those tests had a compound wire or SiO2. An added guest in a conducting compound has many forms. Too few measurements could be compared to pass or fail our segregation energies at interfaces. Against the only one, a loosely measured enthalpy at Al's interface with Al₂O₃, r²SCAN bound the guest too weakly, by 57% of the measured size."], "members": [{"member": "H as an interstitial", "note": "The clean interface is only metastable. ", "r²SCAN": -0.71, "PBEsol": -0.65, "RPBE": -0.65}, {"member": "B as an interstitial", "note": "The clean interface is only metastable. ", "r²SCAN": -1.12, "PBEsol": -0.94, "RPBE": -1.0}, {"member": "C as an interstitial", "note": "The clean interface is only metastable. ", "r²SCAN": -2.23, "PBEsol": -1.9, "RPBE": -2.0}, {"member": "N as an interstitial", "note": "The clean interface is only metastable. ", "r²SCAN": -1.8, "PBEsol": -1.65, "RPBE": -1.59}, {"member": "O as an interstitial", "note": "The clean interface is only metastable. ", "r²SCAN": -2.66, "PBEsol": -2.54, "RPBE": -2.54}, {"member": "F as an interstitial", "note": "The clean interface is only metastable. ", "r²SCAN": -3.04, "PBEsol": -3.02, "RPBE": -2.98}], "agreement": {"margin": 0.05, "all methods": {"on_each_member's_sign": {"agree": 6, "disagree": 0}, "on_each_pair's_order": {"agree": 15, "disagree": 0}}, "PBEsol against r²SCAN": {"on_each_member's_sign": {"agree": 6, "disagree": 0}, "on_each_pair's_order": {"agree": 15, "disagree": 0}, "mean_difference": 0.143, "mean_absolute_difference_as_percent_of_the_mean_size": 7.4, "mean_absolute_difference_in_changes_between_members_as_percent_of_their_mean_size": 11.6}, "RPBE against r²SCAN": {"on_each_member's_sign": {"agree": 6, "disagree": 0}, "on_each_pair's_order": {"agree": 15, "disagree": 0}, "mean_difference": 0.133, "mean_absolute_difference_as_percent_of_the_mean_size": 6.9, "mean_absolute_difference_in_changes_between_members_as_percent_of_their_mean_size": 7.8}}}, {"quantity": "change in the ideal work of separation, in eV for each guest, when the interface is parted into two free faces, with the guest on the face of the wire", "methods_and_checks": ["r²SCAN relaxations, from a learned potential's search, with the other methods as single points on those structures, scaled to their own lattices. They're at 0 K, with one guest in a small periodic cell. A guest is kept to its named sort of site, in the bulk too, though it may prefer another. In our tests on 6 cases at interfaces, twice the area moved the lowest segregation energy by 0.04 eV on average (8% of the mean size, and at most 0.11 eV), and the change in the work of separation by 0.07 eV on average (8% of the mean size, and at most 0.18 eV). Harder searches on other potentials found a form over 0.05 eV lower, in the bulk or at the interface, in none of 20 random cases, and on the faces in 4 of 20. None of those tests had a compound wire or SiO2. An added guest in a conducting compound has many forms. This sort missed its lab check, of the sign of a guest's effect on adhesion. With the guest in the lowest form that counted on either face, r²SCAN (in some cases r²SCAN+rVV10) had the right sign in 12 of 13 cases where it lowers a measured adhesion, and in 6 of 11 where it raises one (3 of 11 before we found values on oxides' faces unsound, and stopped counting them). With the guest kept on the wire's face those were 9 of 13 and 9 of 11. Most of the measurements are loose, and a bare face can be far more reactive than a real one."], "members": [{"member": "H as an interstitial", "note": "The clean interface is only metastable. Relaxed again without the guest, the host of the form on the TiSi2 ends in another form, 0.40 eV below the clean parted cell in r²SCAN. The guest's energies there count from that host. If it takes that form only once the guest has gone, they're too high by as much. In r²SCAN and RPBE, on the faces, the cell without the guest is magnetic, which may be an artefact. The clean TiSi2 parts more easily within itself, so this isn't where the joint would break, and its own atoms may also gain by staying on the other face. So its faces are metastable, and the value of a guest that disturbs them is unsure by up to about 1.8 eV.", "r²SCAN": -0.96, "PBEsol": -0.83, "RPBE": -0.99}, {"member": "B as an interstitial", "note": "The clean interface is only metastable. Relaxed again without the guest, the host of the form on the TiSi2 ends in another form, 0.69 eV below the clean parted cell in r²SCAN. The guest's energies there count from that host. If it takes that form only once the guest has gone, they're too high by as much. A form that counts on the faces moves three or more of the host's atoms by over 0.6 Å in this narrow cell, so its energy may depend on the coverage. In r²SCAN and RPBE, on the faces, the cell without the guest is magnetic, which may be an artefact. The clean TiSi2 parts more easily within itself, so this isn't where the joint would break, and its own atoms may also gain by staying on the other face. So its faces are metastable, and the value of a guest that disturbs them is unsure by up to about 1.8 eV.", "r²SCAN": -0.33, "PBEsol": -0.51, "RPBE": -0.28}, {"member": "C as an interstitial", "note": "The clean interface is only metastable. In a form that counts on the faces, the pushed Si atom lies 4.0 Å from the guest. So they're nearly two separate defects, which may gain more by parting further than was allowed. Relaxed again without the guest, the host of the form on the TiSi2 ends in another form, 0.38 eV below the clean parted cell in r²SCAN. The guest's energies there count from that host. If it takes that form only once the guest has gone, they're too high by as much. In r²SCAN and RPBE, on the faces, the cell without the guest is magnetic, which may be an artefact. The clean TiSi2 parts more easily within itself, so this isn't where the joint would break, and its own atoms may also gain by staying on the other face. So its faces are metastable, and the value of a guest that disturbs them is unsure by up to about 1.8 eV.", "r²SCAN": -1.23, "PBEsol": -1.31, "RPBE": -1.29}, {"member": "N as an interstitial", "note": "The clean interface is only metastable. Relaxed again without the guest, the host of the form on the TiSi2 ends in another form, 0.38 eV below the clean parted cell in r²SCAN. The guest's energies there count from that host. If it takes that form only once the guest has gone, they're too high by as much. In r²SCAN and RPBE, on the faces, the cell without the guest is magnetic, which may be an artefact. The clean TiSi2 parts more easily within itself, so this isn't where the joint would break, and its own atoms may also gain by staying on the other face. So its faces are metastable, and the value of a guest that disturbs them is unsure by up to about 1.8 eV.", "r²SCAN": -2.7, "PBEsol": -2.76, "RPBE": -2.67}, {"member": "O as an interstitial", "note": "The clean interface is only metastable. Relaxed again without the guest, the host of the form on the TiSi2 ends in another form, 0.66 eV below the clean parted cell in r²SCAN. The guest's energies there count from that host. If it takes that form only once the guest has gone, they're too high by as much. Relaxed again without the guest, the host of the form on the TiN ends in another form, 0.46 eV below the clean parted cell in r²SCAN. The guest's energies there count from that host. If it takes that form only once the guest has gone, they're too high by as much. In r²SCAN, PBEsol and RPBE, on the faces, the cell without the guest is magnetic, and the guest can change its moments. In r²SCAN and RPBE, on the faces, the cell without the guest is magnetic, which may be an artefact. The clean TiSi2 parts more easily within itself, so this isn't where the joint would break, and its own atoms may also gain by staying on the other face. So its faces are metastable, and the value of a guest that disturbs them is unsure by up to about 1.8 eV.", "r²SCAN": -2.51, "PBEsol": -2.56, "RPBE": -2.45}, {"member": "F as an interstitial", "note": "The clean interface is only metastable. Relaxed again without the guest, the host of the form on the TiSi2 ends in another form, 0.40 eV below the clean parted cell in r²SCAN. The guest's energies there count from that host. If it takes that form only once the guest has gone, they're too high by as much. Relaxed again without the guest, the host of the form on the TiN ends in another form, 0.46 eV below the clean parted cell in r²SCAN. The guest's energies there count from that host. If it takes that form only once the guest has gone, they're too high by as much. In r²SCAN and RPBE, on the faces, the cell without the guest is magnetic, which may be an artefact. The clean TiSi2 parts more easily within itself, so this isn't where the joint would break, and its own atoms may also gain by staying on the other face. So its faces are metastable, and the value of a guest that disturbs them is unsure by up to about 1.8 eV.", "r²SCAN": -2.82, "PBEsol": -2.86, "RPBE": -2.9}], "agreement": {"margin": 0.05, "all methods": {"on_each_member's_sign": {"agree": 6, "disagree": 0}, "on_each_pair's_order": {"agree": 15, "disagree": 0}}, "PBEsol against r²SCAN": {"on_each_member's_sign": {"agree": 6, "disagree": 0}, "on_each_pair's_order": {"agree": 15, "disagree": 0}, "mean_difference": -0.0467, "mean_absolute_difference_as_percent_of_the_mean_size": 5.1, "mean_absolute_difference_in_changes_between_members_as_percent_of_their_mean_size": 8.9}, "RPBE against r²SCAN": {"on_each_member's_sign": {"agree": 6, "disagree": 0}, "on_each_pair's_order": {"agree": 15, "disagree": 0}, "mean_difference": -0.005, "mean_absolute_difference_as_percent_of_the_mean_size": 2.9, "mean_absolute_difference_in_changes_between_members_as_percent_of_their_mean_size": 5.8}}}, {"quantity": "change in the ideal work of separation, in eV for each guest, when the interface is parted into two free faces, with the guest on the face of the other material", "methods_and_checks": ["r²SCAN relaxations, from a learned potential's search, with the other methods as single points on those structures, scaled to their own lattices. They're at 0 K, with one guest in a small periodic cell. A guest is kept to its named sort of site, in the bulk too, though it may prefer another. In our tests on 6 cases at interfaces, twice the area moved the lowest segregation energy by 0.04 eV on average (8% of the mean size, and at most 0.11 eV), and the change in the work of separation by 0.07 eV on average (8% of the mean size, and at most 0.18 eV). Harder searches on other potentials found a form over 0.05 eV lower, in the bulk or at the interface, in none of 20 random cases, and on the faces in 4 of 20. None of those tests had a compound wire or SiO2. An added guest in a conducting compound has many forms. This sort missed its lab check, of the sign of a guest's effect on adhesion. With the guest in the lowest form that counted on either face, r²SCAN (in some cases r²SCAN+rVV10) had the right sign in 12 of 13 cases where it lowers a measured adhesion, and in 6 of 11 where it raises one (3 of 11 before we found values on oxides' faces unsound, and stopped counting them). With the guest kept on the wire's face those were 9 of 13 and 9 of 11. Most of the measurements are loose, and a bare face can be far more reactive than a real one."], "members": [{"member": "H as an interstitial", "note": "The clean interface is only metastable. Relaxed again without the guest, the host of the form on the TiSi2 ends in another form, 0.40 eV below the clean parted cell in r²SCAN. The guest's energies there count from that host. If it takes that form only once the guest has gone, they're too high by as much. In r²SCAN and RPBE, on the faces, the cell without the guest is magnetic, which may be an artefact. The clean TiSi2 parts more easily within itself, so this isn't where the joint would break, and its own atoms may also gain by staying on the other face. So its faces are metastable, and the value of a guest that disturbs them is unsure by up to about 1.8 eV.", "r²SCAN": -1.38, "PBEsol": -1.43, "RPBE": -1.32}, {"member": "B as an interstitial", "note": "The clean interface is only metastable. Relaxed again without the guest, the host of the form on the TiSi2 ends in another form, 0.69 eV below the clean parted cell in r²SCAN. The guest's energies there count from that host. If it takes that form only once the guest has gone, they're too high by as much. A form that counts on the faces moves three or more of the host's atoms by over 0.6 Å in this narrow cell, so its energy may depend on the coverage. In r²SCAN and RPBE, on the faces, the cell without the guest is magnetic, which may be an artefact. The clean TiSi2 parts more easily within itself, so this isn't where the joint would break, and its own atoms may also gain by staying on the other face. So its faces are metastable, and the value of a guest that disturbs them is unsure by up to about 1.8 eV.", "r²SCAN": -2.24, "PBEsol": -2.9, "RPBE": -2.18}, {"member": "C as an interstitial", "note": "The clean interface is only metastable. In a form that counts on the faces, the pushed Si atom lies 4.0 Å from the guest. So they're nearly two separate defects, which may gain more by parting further than was allowed. Relaxed again without the guest, the host of the form on the TiSi2 ends in another form, 0.38 eV below the clean parted cell in r²SCAN. The guest's energies there count from that host. If it takes that form only once the guest has gone, they're too high by as much. In r²SCAN and RPBE, on the faces, the cell without the guest is magnetic, which may be an artefact. The clean TiSi2 parts more easily within itself, so this isn't where the joint would break, and its own atoms may also gain by staying on the other face. So its faces are metastable, and the value of a guest that disturbs them is unsure by up to about 1.8 eV.", "r²SCAN": 0.03, "PBEsol": -1.12, "RPBE": -0.29}, {"member": "N as an interstitial", "note": "The clean interface is only metastable. Relaxed again without the guest, the host of the form on the TiSi2 ends in another form, 0.38 eV below the clean parted cell in r²SCAN. The guest's energies there count from that host. If it takes that form only once the guest has gone, they're too high by as much. In r²SCAN and RPBE, on the faces, the cell without the guest is magnetic, which may be an artefact. The clean TiSi2 parts more easily within itself, so this isn't where the joint would break, and its own atoms may also gain by staying on the other face. So its faces are metastable, and the value of a guest that disturbs them is unsure by up to about 1.8 eV.", "r²SCAN": 1.4, "PBEsol": 0.79, "RPBE": 0.47}, {"member": "O as an interstitial", "note": "The clean interface is only metastable. Relaxed again without the guest, the host of the form on the TiSi2 ends in another form, 0.66 eV below the clean parted cell in r²SCAN. The guest's energies there count from that host. If it takes that form only once the guest has gone, they're too high by as much. Relaxed again without the guest, the host of the form on the TiN ends in another form, 0.46 eV below the clean parted cell in r²SCAN. The guest's energies there count from that host. If it takes that form only once the guest has gone, they're too high by as much. In r²SCAN, PBEsol and RPBE, on the faces, the cell without the guest is magnetic, and the guest can change its moments. In r²SCAN and RPBE, on the faces, the cell without the guest is magnetic, which may be an artefact. The clean TiSi2 parts more easily within itself, so this isn't where the joint would break, and its own atoms may also gain by staying on the other face. So its faces are metastable, and the value of a guest that disturbs them is unsure by up to about 1.8 eV.", "r²SCAN": 3.41, "PBEsol": 3.59, "RPBE": 2.61}, {"member": "F as an interstitial", "note": "The clean interface is only metastable. Relaxed again without the guest, the host of the form on the TiSi2 ends in another form, 0.40 eV below the clean parted cell in r²SCAN. The guest's energies there count from that host. If it takes that form only once the guest has gone, they're too high by as much. Relaxed again without the guest, the host of the form on the TiN ends in another form, 0.46 eV below the clean parted cell in r²SCAN. The guest's energies there count from that host. If it takes that form only once the guest has gone, they're too high by as much. In r²SCAN and RPBE, on the faces, the cell without the guest is magnetic, which may be an artefact. The clean TiSi2 parts more easily within itself, so this isn't where the joint would break, and its own atoms may also gain by staying on the other face. So its faces are metastable, and the value of a guest that disturbs them is unsure by up to about 1.8 eV.", "r²SCAN": -0.72, "PBEsol": -0.64, "RPBE": -1.09}], "agreement": {"margin": 0.05, "all methods": {"on_each_member's_sign": {"agree": 5, "disagree": 0, "too_close_to_tell": 1}, "on_each_pair's_order": {"agree": 14, "disagree": 1}}, "PBEsol against r²SCAN": {"on_each_member's_sign": {"agree": 5, "disagree": 0, "too_close_to_tell": 1}, "on_each_pair's_order": {"agree": 14, "disagree": 1}, "mean_difference": -0.368, "mean_absolute_difference_as_percent_of_the_mean_size": 29.7, "mean_absolute_difference_in_changes_between_members_as_percent_of_their_mean_size": 25.3}, "RPBE against r²SCAN": {"on_each_member's_sign": {"agree": 5, "disagree": 0, "too_close_to_tell": 1}, "on_each_pair's_order": {"agree": 15, "disagree": 0}, "mean_difference": -0.383, "mean_absolute_difference_as_percent_of_the_mean_size": 27.7, "mean_absolute_difference_in_changes_between_members_as_percent_of_their_mean_size": 20.3}}}]}